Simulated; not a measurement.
{"formula": "TlHCO2", "space_group": "Pnna", "property": "point defect", "of": {"defect": "Tl vacancy"}, "method": {"name": "r²SCAN supercell at one k-point, searched from several starting structures in PBEsol, corrected for its size, and set against HSE06's band edges", "program": "VASP 6.6.1, with our DFT code for the band edges and the permittivity, and pydefect 0.10.1 for the correction"}, "notes": ["Charges from +1 to −1 were calculated, in a supercell of 80 atoms whose images lie 11.6 Å apart. There, at one mean-value k-point, away from Γ, VASP relaxed eight defect structures with PBEsol, and then, with r²SCAN, the best at each charge that the defect held. A relaxation stops, often at its first step in the second functional, once it is predicted to gain under 4 meV more in the first or 8 meV in the second, and that gain is counted. One that runs out of steps may have up to 50 meV left. The size correction (after Kumagai and Oba) uses a static permittivity of 7 to 23 by axis.", "Only the nearest neighbours are listed, so longer bonds may be left out. In such a compound of Tl, HSE06's gap may be too wide as well as too narrow, and the levels' depths err with it. The edges' error also passes into the formation energies of charged states, and of those with a shallow or localised carrier.", "The remaining notes are on the crystal's structure and ground state.", "The gap in r²SCAN is typically 20 to 30% too narrow, by our tests.", "With spin–orbit coupling a gap in r²SCAN is usually too narrow, so it needn't be nearer the real one than the gap without."], "caution": "Some of these results are doubtful; see the notes after them.", "structure": {"cell": {"a": 6.759, "b": 7.926, "c": 5.814}, "sites": [["Tl", "4c", 0.25, 0, 0.2364], ["H", "4d", 0.6659, 0.25, 0.25], ["C", "4d", 0.8296, 0.25, 0.25], ["O", "8e", 0.0842, 0.6702, 0.592]], "relaxed_in": "r²SCAN", "starting_structure": "a calculated one from the Materials Project"}, "values": {"host_band_gap_eV": 4.41, "stable_charges": [1, -1], "transition_levels": [{"charges": "+1/-1", "above_valence_band_eV": 1.77, "below_conduction_band_eV": 2.64}], "formation_energy_with_fermi_level_at_valence_band_top_eV": {"+1": -0.63, "-1": 2.9}, "formation_energy_with_fermi_level_in_mid_gap_eV": 0.69, "growth_for_these_energies": {"chemical_potentials_from_elements_at_0_K_eV": {"Tl": -0.38}, "in_equilibrium_with": ["the phases into which the crystal would decompose, in its place", "elemental C", "solid H₂O from the Materials Project", "solid Tl₂CO₃ from the Materials Project", "solid TlHCO₃ (structure by analogy)"]}}, "ground_state": {"method": "r²SCAN", "program": "our DFT code", "energy_above_hull_meV_per_atom": 106, "magnetic_order": "none"}, "notes_on_the_results": {"notes": ["Aligned by the mean electrostatic potential, HSE06's valence-band top lies 0.42 eV below r²SCAN's, and its conduction-band bottom 0.26 eV above r²SCAN's, whose gap is 3.72 eV with the supercell's settings. These values leave out spin–orbit coupling, which narrows the ground state's gap by 0.26 eV. Unless it is said below, a deep level stays put while those edges move, so its depth changes by that edge's shift.", "The level (+1/−1) takes more than one electron at once (negative U), and there the charge 0 lies 0.54 eV higher with its hole self-trapped (and its self-interaction taken out).", "At a charge of −1, its 4 nearest O (at first 2.59 to 2.76 Å away) move about 0.25 Å outwards. At a charge of +1, one O atom nearby moves 3.4 Å, into the empty site, and then has 1 C at 1.16 Å, while one other O atom moves 3.4 Å towards the site.", "By these energies the crystal can't form from H₂ and O₂ at 1000 K and 1 bar (−0.71 eV for H and −1.10 eV for O), so, of the growths that its competing phases allow, the one that needs the least of those gases is taken, whether or not it is the best. These energies put the crystal 106 meV per atom above its competing phases of other formulas, so it is taken as level with them, which narrows the chemical potentials' range or fixes them.", "At a charge of −1 at least one starting structure didn't settle, or rearranged the whole cell, and is left out.", "These further numbers aren't settled. The distortion that traps the hole costs 1.42 eV, so that its light would peak at 1.76 eV.", "With the Fermi level at the valence-band top, the formation energy is 1.67 eV at a charge of 0. By these runs that charge is never stable.", "With the Fermi level less than 0.63 eV above the valence-band top, or less than 1.51 eV below the conduction-band bottom, its energy is below zero, so it would form until it had pushed the Fermi level back. No growth is in equilibrium with so unstable a crystal. Its own atoms' chemical potentials are on average 0.11 eV higher than those that are used, and one element's may be many times that, which would shift the formation energies, but not the levels.", "The remaining notes are on the crystal's structure and ground state.", "The crystal's relaxation began in space group Pna2_1 with 20 atoms in the primitive cell, and ended within 0.03 Å of the higher symmetry of space group Pnna."], "on_the_method": {"known_error": "This sort of defect wasn't checked systematically, but donors' levels deeper than 0.1 eV were 0.4 eV from measured ones on average, and anion vacancies' 0.6 eV; formation energies were 0.5 eV off for Schottky and Frenkel pairs, nearly all in halides, and a like calculation of neutral oxygen vacancies was 0.8 eV off."}}, "run_times": {"this_property": ["Our DFT code, r²SCAN single point, 2 runs (20 atoms): 9 s (36 k-points) and 17 s (120 k-points) on 4 vCPUs (AMD EPYC).", "Our DFT code, HSE06 single point (20 atoms, 24 k-points): 33 s on 16 vCPUs (AMD EPYC).", "Our DFT code, r²SCAN single point with band energies (20 atoms, 64 k-points, bands at 4 k-points): 13 s on 4 vCPUs (AMD EPYC).", "Our DFT code, r²SCAN DFPT Γ-point phonons, permittivity and Born charges with their ground state (20 atoms, 36 k-points, further k-points of its own for the field's response): 43 s on 16 vCPUs (AMD EPYC).", "pydefect, finite-size charge corrections, 15 runs: 2 to 4 s each on 4 vCPUs, summing to 37 s.", "Its runs, timed or not, include those on the perfect crystal, and any on an element, but not those behind its hull of competing phases."]}}